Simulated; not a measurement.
{"material": "amorphous SiO₂/largely crystalline HfO₂ with an oxide layer of 75% Ca and 25% In", "family": "dipole layers between amorphous silica and largely crystalline hafnia", "design": {"dopant": "In", "codopant": "Ca", "share": 75}, "added_cations_1e14_per_cm2": {"Ca": 5.44, "In": 1.81}, "method": "Learned potentials made this structure. NEP89 quenched the two films, and PET-MAD relaxed them, and then, with every mass set to 25 u, melted the middle of the stack at 5000 K, held it at 3200 K for 4.5 ps, cooled it to 1400 K in 9 ps and then to 100 K, and relaxed it. r²SCAN at 500 eV (PAW, Γ point, dipole correction) then relaxed it for up to 12 steps, towards 0.12 eV/Å. Atoms tagged 0 stayed where the potentials put them, and those tagged 2 moved as one body. The undoped stacks' and crystalline oxides' values were calculated beforehand in the DFT code, with the same PAW files. A threshold shift is the vacuum step of a blank, which is the same stack with a layer of HfO₂, less this stack's.", "check_against_measurements": "This method missed its check: for six elements, differences between mean shifts were 0.32 V off, where 0.25 was allowed and predicting no change gives 0.44. That supports a large change's direction, and not its size. The other quantities are unchecked. No measured shift was compared for Ca. No measured shift was compared for In.", "limits": "There is no silicon channel, gate metal or fixed charge, and the layer was put at the interface by hand. The potentials have no explicit long-range electrostatics. PET-MAD's energies favour large dipoles more than r²SCAN's do, so it probably exaggerates differences between layers. The slab's free faces can set its gap. The melt's height is fixed by an assumed volume for each oxide, which the added thickness mostly repeats.", "note": "This is one small glass. Its step scatters from glass to glass by 0.6 to 1.2 V, depending on the layer, so only the mean of many is a prediction. A state's shares are as the DFT code divides it among the atoms, and another division would give other shares.", "zero_of_the_shifts": "The blank only adds HfO₂ to HfO₂, which should shift nothing, yet its vacuum step lies 0.26 ± 0.05 V from that of the stack with no layer, for an unknown cause. So the zero of these shifts is unsure by about that much, and those from the blank were mostly more negative than the measured ones.", "threshold_shift_of_all_cells_V": {"mean": -0.703, "standard_error": 0.071, "cells": 127, "mean_from_the_stack_with_no_layer": -0.442}, "r2SCAN": {"vacuum_step_hafnia_less_silica_eV": -0.723, "slab_gap_eV": 3.134, "highest_filled_state_shares": {"O": 0.95, "Si": 0.01, "Hf": 0.02, "In": 0.0, "Ca": 0.02}, "lowest_empty_state_shares": {"O": 0.54, "Si": 0.05, "Hf": 0.03, "In": 0.34, "Ca": 0.05}, "threshold_shift_V": -1.183, "largest_force_left_eV_per_angstrom": 0.044, "dopants": {"Ca": {"effective_coordination_number": 3.92, "oxygen_bond_angstrom": 2.283, "share_of_its_oxygens_on_Si": 0.75, "share_of_its_oxygens_on_Hf": 0.4}, "In": {"effective_coordination_number": 4.74, "oxygen_bond_angstrom": 2.156, "share_of_its_oxygens_on_Si": 0.75, "share_of_its_oxygens_on_Hf": 0.38}}, "Si_O_Si_bridges": 39, "oxygens_on_one_Si": 18, "O_O_bonds": 0}, "structure_from_the_learned_potentials": {"cell_angstrom": [10.5, 10.5, 29.0], "elements": "O O O O O Si O Si O O O O Si O Si O Si O Si O O O O Si O Si Si Si O Si O O O Si O Si Si O Si Si O O Si O O Si O Si O O O O O O O Si Si O O O O Si O O O O O O Si O O Si O Hf O O O O Hf Hf O O Hf O O Hf O O Hf O Hf O O O O O Hf O Hf O O O O O O O Hf O O O Hf Hf Hf O O Hf O Hf Hf O O O Hf Hf Hf O O O O O O Hf Hf Hf O O Hf O O O O O O Hf In Ca O Ca O Ca Ca O In O O Ca O O O O Ca", "tags": "00010111010101100110000000010110111000000010110111001100010111111011110112222121121122112121222212112222122121122112121222111122211211121111121211111111111111111", "positions_angstrom": [[1.98, 3.914, 8.078], [7.871, 2.614, 8.196], [5.545, 5.747, 6.7], [5.421, 8.271, 10.596], [4.013, 0.08, 6.12], [4.845, 10.296, 14.929], [3.874, 6.473, 9.444], [3.344, 5.599, 12.47], [9.98, 6.447, 5.318], [10.477, 7.119, 17.944], [4.756, 4.007, 8.468], [6.691, 3.789, 12.4], [0.583, 4.335, 8.808], [7.267, 9.841, 9.828], [3.902, 7.738, 10.52], [0.914, 9.46, 9.058], [7.845, 2.907, 6.581], [5.967, 9.241, 14.651], [2.189, 10.34, 9.675], [8.814, 4.104, 6.06], [8.344, 1.584, 5.746], [6.611, 7.559, 8.377], [1.002, 4.284, 5.664], [5.262, 9.753, 6.736], [1.362, 9.98, 6.544], [8.335, 0.04, 6.268], [10.143, 5.045, 6.159], [1.796, 10.38, 14.257], [5.351, 8.254, 6.113], [8.18, 6.276, 13.256], [3.349, 9.807, 14.282], [2.798, 0.661, 8.372], [9.186, 3.138, 15.521], [8.387, 10.308, 10.957], [1.891, 0.89, 10.803], [9.176, 7.733, 5.957], [5.084, 4.227, 6.898], [10.095, 8.07, 7.253], [2.203, 3.553, 6.49], [0.196, 9.522, 7.609], [6.27, 3.27, 6.33], [4.989, 9.603, 8.323], [7.22, 4.652, 11.218], [9.394, 0.018, 7.523], [8.357, 3.87, 10.375], [4.542, 5.003, 9.786], [2.123, 1.965, 6.185], [5.642, 5.456, 14.74], [7.978, 0.286, 12.496], [6.061, 5.244, 10.257], [6.756, 10.362, 6.607], [8.835, 9.25, 5.339], [3.542, 7.127, 11.964], [6.889, 9.843, 17.754], [10.26, 2.956, 8.98], [2.582, 0.539, 6.772], [6.294, 7.138, 6.83], [3.001, 9.012, 10.189], [7.734, 7.048, 6.149], [6.741, 6.462, 13.982], [1.479, 1.361, 13.722], [9.298, 4.721, 15.333], [4.317, 5.328, 13.743], [3.316, 5.029, 18.279], [0.832, 9.154, 13.656], [10.331, 5.324, 7.761], [3.66, 4.539, 11.168], [0.681, 5.14, 10.176], [8.794, 2.595, 9.501], [8.06, 6.096, 11.631], [3.7, 4.014, 6.082], [6.118, 8.86, 9.282], [8.894, 4.924, 13.747], [1.803, 7.095, 22.154], [5.3, 0.412, 23.682], [0.052, 0.725, 21.855], [5.299, 3.219, 23.62], [0.177, 4.53, 18.082], [8.803, 1.844, 22.149], [5.384, 0.757, 18.223], [1.47, 10.392, 15.875], [1.8, 0.412, 23.677], [3.655, 3.318, 19.45], [9.079, 9.67, 18.989], [5.304, 8.472, 23.628], [5.303, 7.096, 22.158], [3.934, 7.703, 17.833], [8.697, 1.961, 20.061], [3.553, 9.76, 23.253], [1.848, 7.365, 20.098], [0.054, 9.762, 23.251], [9.187, 7.49, 13.719], [3.552, 0.726, 21.862], [8.803, 5.659, 23.679], [5.298, 5.658, 23.681], [7.056, 8.504, 21.676], [2.698, 8.973, 16.708], [0.052, 5.978, 21.86], [8.629, 0.55, 17.525], [0.303, 5.383, 15.366], [1.801, 5.658, 23.675], [3.552, 5.979, 21.859], [1.799, 3.219, 23.614], [7.052, 5.98, 21.866], [5.324, 1.976, 19.99], [3.546, 3.248, 21.664], [0.05, 4.508, 23.244], [5.304, 7.259, 19.989], [0.052, 8.499, 21.673], [8.812, 4.443, 19.742], [10.364, 3.008, 19.45], [3.548, 4.509, 23.246], [5.301, 1.844, 22.152], [7.068, 1.89, 17.926], [10.224, 1.692, 17.91], [7.054, 9.762, 23.258], [5.281, 4.508, 19.781], [1.801, 1.844, 22.146], [7.111, 8.681, 19.461], [1.805, 8.47, 23.623], [8.801, 3.22, 23.618], [0.047, 3.25, 21.661], [1.649, 5.403, 17.019], [5.296, 5.96, 18.265], [0.14, 8.358, 19.421], [1.957, 9.373, 18.533], [7.05, 3.253, 21.666], [7.052, 0.729, 21.868], [8.804, 8.471, 23.631], [8.498, 5.786, 16.261], [4.039, 2.218, 17.811], [7.05, 4.509, 23.25], [7.054, 3.341, 19.522], [3.56, 8.461, 19.62], [8.822, 7.31, 19.999], [8.807, 0.413, 23.679], [8.788, 5.861, 18.306], [2.19, 3.805, 16.109], [6.969, 4.752, 18.068], [2.055, 7.259, 15.871], [6.089, 3.981, 15.102], [3.561, 8.502, 21.672], [8.868, 10.385, 15.645], [8.803, 7.098, 22.159], [0.906, 6.968, 14.126], [4.185, 3.0, 15.681], [8.915, 1.219, 10.306], [1.595, 2.722, 11.8], [5.137, 9.804, 19.594], [7.065, 7.942, 15.948], [0.68, 2.169, 15.905], [4.36, 10.224, 16.584], [9.214, 9.628, 13.669], [7.093, 7.239, 18.119], [5.306, 6.222, 16.135], [9.884, 7.051, 10.157], [9.379, 9.059, 11.19], [1.805, 2.493, 19.937], [1.804, 5.477, 12.934], [5.194, 1.324, 14.633], [7.211, 2.38, 14.011]]}, "structure_after_r2SCAN": {"cell_angstrom": [10.5, 10.5, 29.0], "elements": "O O O O O Si O Si O O O O Si O Si O Si O Si O O O O Si O Si Si Si O Si O O O Si O Si Si O Si Si O O Si O O Si O Si O O O O O O O Si Si O O O O Si O O O O O O Si O O Si O Hf O O O O Hf Hf O O Hf O O Hf O O Hf O Hf O O O O O Hf O Hf O O O O O O O Hf O O O Hf Hf Hf O O Hf O Hf Hf O O O Hf Hf Hf O O O O O O Hf Hf Hf O O Hf O O O O O O Hf In Ca O Ca O Ca Ca O In O O Ca O O O O Ca", "tags": "00010111010101100110000000010110111000000010110111001100010111111011110112222121121122112121222212112222122121122112121222111122211211121111121211111111111111111", "positions_angstrom": [[1.98, 3.914, 8.078], [7.871, 2.614, 8.196], [5.545, 5.747, 6.7], [5.376, 8.233, 10.61], [4.013, 0.08, 6.12], [4.951, 9.698, 14.713], [3.868, 6.463, 9.403], [3.332, 5.418, 12.368], [9.98, 6.447, 5.318], [10.557, 6.388, 17.781], [4.756, 4.007, 8.468], [6.612, 3.616, 12.272], [0.583, 4.335, 8.808], [7.258, 9.779, 9.844], [3.855, 7.687, 10.523], [0.914, 9.46, 9.058], [7.845, 2.907, 6.581], [6.131, 8.704, 14.408], [2.192, 10.324, 9.672], [8.814, 4.104, 6.06], [8.344, 1.584, 5.746], [6.611, 7.559, 8.377], [1.002, 4.284, 5.664], [5.262, 9.753, 6.736], [1.362, 9.98, 6.544], [8.335, 0.04, 6.268], [10.143, 5.045, 6.159], [1.908, 9.824, 14.144], [5.351, 8.254, 6.113], [8.211, 5.925, 13.222], [3.453, 9.246, 14.063], [2.798, 0.661, 8.372], [9.254, 2.591, 15.142], [8.39, 10.238, 10.951], [1.887, 0.874, 10.793], [9.176, 7.733, 5.957], [5.084, 4.227, 6.898], [10.095, 8.07, 7.253], [2.203, 3.553, 6.49], [0.196, 9.522, 7.609], [6.27, 3.27, 6.33], [4.989, 9.603, 8.323], [7.166, 4.545, 11.152], [9.394, 0.018, 7.523], [8.35, 3.81, 10.349], [4.541, 4.998, 9.746], [2.123, 1.965, 6.185], [5.609, 4.977, 14.614], [8.022, 0.147, 12.505], [6.061, 5.251, 10.212], [6.756, 10.362, 6.607], [8.835, 9.25, 5.339], [3.44, 6.981, 11.915], [6.979, 9.124, 17.64], [10.26, 2.956, 8.98], [2.582, 0.539, 6.772], [6.294, 7.138, 6.83], [2.987, 8.988, 10.204], [7.734, 7.048, 6.149], [6.793, 5.961, 13.979], [1.593, 0.837, 13.694], [9.376, 4.181, 15.092], [4.323, 5.126, 13.604], [3.388, 4.274, 18.08], [0.865, 8.687, 13.521], [10.331, 5.324, 7.761], [3.683, 4.442, 11.054], [0.661, 5.191, 10.139], [8.811, 2.543, 9.49], [8.026, 5.955, 11.61], [3.7, 4.014, 6.082], [6.082, 8.829, 9.298], [9.0, 4.559, 13.529], [1.873, 6.31, 21.995], [5.37, -0.373, 23.523], [0.122, -0.06, 21.697], [5.369, 2.434, 23.461], [0.259, 3.812, 17.905], [8.873, 1.06, 21.99], [5.458, 0.027, 18.075], [1.628, 9.788, 15.768], [1.87, -0.373, 23.518], [3.714, 2.574, 19.299], [9.162, 8.918, 18.876], [5.374, 7.687, 23.469], [5.374, 6.311, 22.0], [3.97, 6.997, 17.704], [8.771, 1.2, 19.874], [3.623, 8.976, 23.094], [1.919, 6.592, 19.935], [0.124, 8.978, 23.093], [9.175, 7.136, 13.752], [3.622, -0.059, 21.703], [8.873, 4.875, 23.52], [5.368, 4.873, 23.523], [7.126, 7.719, 21.518], [2.797, 8.334, 16.598], [0.122, 5.193, 21.701], [8.707, -0.139, 17.478], [0.366, 4.848, 15.208], [1.871, 4.874, 23.516], [3.622, 5.194, 21.7], [1.869, 2.434, 23.456], [7.122, 5.195, 21.708], [5.393, 1.229, 19.831], [3.616, 2.464, 21.506], [0.12, 3.723, 23.085], [5.364, 6.513, 19.84], [0.122, 7.714, 21.515], [8.877, 3.701, 19.577], [10.441, 2.3, 19.299], [3.618, 3.724, 23.087], [5.371, 1.06, 21.994], [7.116, 1.185, 17.768], [10.294, 1.027, 17.749], [7.124, 8.977, 23.099], [5.339, 3.763, 19.625], [1.871, 1.059, 21.987], [7.19, 7.933, 19.331], [1.876, 7.685, 23.464], [8.871, 2.436, 23.459], [0.117, 2.465, 21.502], [1.703, 4.762, 16.861], [5.351, 5.245, 18.127], [0.221, 7.6, 19.282], [2.025, 8.675, 18.43], [7.12, 2.468, 21.508], [7.122, -0.055, 21.709], [8.874, 7.686, 23.472], [8.542, 5.123, 16.106], [4.063, 1.448, 17.677], [7.12, 3.725, 23.092], [7.112, 2.61, 19.367], [3.615, 7.739, 19.486], [8.903, 6.544, 19.841], [8.877, -0.372, 23.52], [8.847, 5.13, 18.145], [2.196, 3.191, 15.873], [7.028, 4.03, 17.915], [2.103, 6.681, 15.748], [5.924, 3.453, 14.904], [3.631, 7.718, 21.513], [9.002, 9.818, 15.591], [8.874, 6.313, 22.0], [0.873, 6.541, 14.056], [4.181, 2.325, 15.612], [8.907, 1.153, 10.291], [1.649, 2.494, 12.093], [5.196, 9.066, 19.434], [7.076, 7.398, 15.869], [0.659, 1.542, 15.766], [4.508, 9.51, 16.379], [9.219, 9.265, 13.556], [7.167, 6.522, 17.985], [5.358, 5.673, 16.054], [9.806, 6.939, 10.133], [9.364, 8.962, 11.205], [1.872, 1.751, 19.778], [1.819, 5.117, 12.827], [5.246, 0.748, 14.471], [7.155, 2.005, 13.761]]}, "run_times": ["melt and quench of 2 cells with the learned potential PET-MAD, 64 runs (161 atoms): 2,178 to 7,550 s each on 4 vCPUs (AMD EPYC, Intel Xeon).", "r²SCAN relaxation, 127 runs (161 atoms): 115 to 838 s each on 16 vCPUs (AMD EPYC, Intel Xeon).", "HSE06 single point, 4 runs (161 atoms): 594 to 730 s each on 16 vCPUs (AMD EPYC)."]}